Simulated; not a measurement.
{"series": "The ions of CuF₂₋ₙ(OH)ₙ, in the gas", "what_changes": "the number of F ligands that OH replaces, n", "about": "These values are gathered from the members' own records, and the series may have further members that aren't given here. A pair of members is compared in the methods that have both. The methods disagree on it if two put it in opposite orders, each by more than any stated margin, and it's otherwise too close to tell if one is within that margin. Signs are counted likewise. A percentage is null where the mean size is within the margin. Agreement between methods doesn't show that they're right.", "quantities": [{"quantity": "the vertical ionisation energy, in eV", "methods_and_checks": ["Single points in PySCF, in a triple-zeta basis with diffuse functions (quadruple zeta for CCSD(T)), on ωB97X-D3(BJ) structures, with a shared spin–orbit shift and, unless the value is vertical, zero-point energy. A member may never have been made. The check that follows covers only the members that are marked as within it. On 24 measured vertical ionisation energies of transition metals' compounds (d⁰ and d¹⁰ halides and oxides, metallocenes and two carbonyls), ωB97M-V is off by a mean of 0.22 eV (2.3%), which passes the limit of 5% that was set beforehand, as do its trends."], "members": [{"member": "CuF2", "note": "It's within the check. In r²SCAN-D4, CuF2⁺ at the neutral's structure slid away from the electronic state that it started in.", "ωB97M-V": 13.15, "PBE0-D3(BJ)": 12.77, "r²SCAN-D4": 12.23, "B2GP-PLYP-D3(BJ)": 13.35, "CCSD(T)": 13.43}, {"member": "CuF(OH)", "ωB97M-V": 11.36, "PBE0-D3(BJ)": 11.22, "r²SCAN-D4": 11.05, "B2GP-PLYP-D3(BJ)": 11.4, "CCSD(T)": 11.45}, {"member": "Cu(OH)2", "note": "In ωB97M-V, Cu(OH)2⁺ at the neutral's structure is a mixture of spins (⟨S²⟩ is 0.86, against 0.00 for a pure singlet), and no energy is corrected for that.", "ωB97M-V": 10.53, "PBE0-D3(BJ)": 10.46, "r²SCAN-D4": 10.32, "B2GP-PLYP-D3(BJ)": 10.01, "CCSD(T)": 10.54}], "agreement": {"margin": 0.05, "all methods": {"on_each_member's_sign": {"agree": 3, "disagree": 0}, "on_each_pair's_order": {"agree": 3, "disagree": 0}}, "PBE0-D3(BJ) against ωB97M-V": {"on_each_member's_sign": {"agree": 3, "disagree": 0}, "on_each_pair's_order": {"agree": 3, "disagree": 0}, "mean_difference": -0.197, "mean_absolute_difference_as_percent_of_the_mean_size": 1.7, "mean_absolute_difference_in_changes_between_members_as_percent_of_their_mean_size": 11.8}, "r²SCAN-D4 against ωB97M-V": {"on_each_member's_sign": {"agree": 3, "disagree": 0}, "on_each_pair's_order": {"agree": 3, "disagree": 0}, "mean_difference": -0.48, "mean_absolute_difference_as_percent_of_the_mean_size": 4.1, "mean_absolute_difference_in_changes_between_members_as_percent_of_their_mean_size": 27.1}, "B2GP-PLYP-D3(BJ) against ωB97M-V": {"on_each_member's_sign": {"agree": 3, "disagree": 0}, "on_each_pair's_order": {"agree": 3, "disagree": 0}, "mean_difference": -0.0933, "mean_absolute_difference_as_percent_of_the_mean_size": 2.2, "mean_absolute_difference_in_changes_between_members_as_percent_of_their_mean_size": 27.5}, "CCSD(T) against ωB97M-V": {"on_each_member's_sign": {"agree": 3, "disagree": 0}, "on_each_pair's_order": {"agree": 3, "disagree": 0}, "mean_difference": 0.127, "mean_absolute_difference_as_percent_of_the_mean_size": 1.1, "mean_absolute_difference_in_changes_between_members_as_percent_of_their_mean_size": 10.3}}}, {"quantity": "the adiabatic ionisation energy, in eV", "methods_and_checks": ["Single points in PySCF, in a triple-zeta basis with diffuse functions (quadruple zeta for CCSD(T)), on ωB97X-D3(BJ) structures, with a shared spin–orbit shift and, unless the value is vertical, zero-point energy. A member may never have been made. Each ion has the lowest form that any start reached. Other isomers weren't searched for, and may lie lower. The check that follows covers only the members that are marked as within it. On 23 measured adiabatic ionisation energies of transition metals' compounds (small oxides, carbonyls, Cp compounds and three monofluorides), ωB97M-V is off by a mean of 0.22 eV (2.9%), which passes the limit of 5% that was set beforehand, as do its trends."], "members": [{"member": "CuF2", "note": "The methods disagree on the spin of CuF2⁺: the singlet is lower in B2GP-PLYP-D3(BJ), by up to 0.05 eV. The relaxed CuF2⁺ is taken as the triplet in every method. In B2GP-PLYP-D3(BJ) the adiabatic ionisation energy is above the vertical one, by up to 0.27 eV in electronic energy, which a method's own lowest structures and states couldn't give. These are single points on ωB97X-D3(BJ)'s, so at least one of the two values is poor there. Its own record has more doubts.", "ωB97M-V": 13.1, "PBE0-D3(BJ)": 12.77, "r²SCAN-D4": 12.24, "B2GP-PLYP-D3(BJ)": 13.6, "CCSD(T)": 13.41}, {"member": "CuF(OH)", "note": "In r²SCAN-D4 the adiabatic ionisation energy is above the vertical one, by up to 0.12 eV in electronic energy, which a method's own lowest structures and states couldn't give. These are single points on ωB97X-D3(BJ)'s, so at least one of the two values is poor there. The singlet of CuF(OH)⁺ lies too close to its triplet to be sure of its spin.", "ωB97M-V": 11.13, "PBE0-D3(BJ)": 11.07, "r²SCAN-D4": 11.14, "B2GP-PLYP-D3(BJ)": 11.1, "CCSD(T)": 11.22}, {"member": "Cu(OH)2", "ωB97M-V": 10.26, "PBE0-D3(BJ)": 10.16, "r²SCAN-D4": 10.0, "B2GP-PLYP-D3(BJ)": 9.83, "CCSD(T)": 10.4}], "agreement": {"margin": 0.05, "all methods": {"on_each_member's_sign": {"agree": 3, "disagree": 0}, "on_each_pair's_order": {"agree": 3, "disagree": 0}}, "PBE0-D3(BJ) against ωB97M-V": {"on_each_member's_sign": {"agree": 3, "disagree": 0}, "on_each_pair's_order": {"agree": 3, "disagree": 0}, "mean_difference": -0.163, "mean_absolute_difference_as_percent_of_the_mean_size": 1.4, "mean_absolute_difference_in_changes_between_members_as_percent_of_their_mean_size": 9.5}, "r²SCAN-D4 against ωB97M-V": {"on_each_member's_sign": {"agree": 3, "disagree": 0}, "on_each_pair's_order": {"agree": 3, "disagree": 0}, "mean_difference": -0.37, "mean_absolute_difference_as_percent_of_the_mean_size": 3.3, "mean_absolute_difference_in_changes_between_members_as_percent_of_their_mean_size": 30.6}, "B2GP-PLYP-D3(BJ) against ωB97M-V": {"on_each_member's_sign": {"agree": 3, "disagree": 0}, "on_each_pair's_order": {"agree": 3, "disagree": 0}, "mean_difference": 0.0133, "mean_absolute_difference_as_percent_of_the_mean_size": 2.8, "mean_absolute_difference_in_changes_between_members_as_percent_of_their_mean_size": 32.7}, "CCSD(T) against ωB97M-V": {"on_each_member's_sign": {"agree": 3, "disagree": 0}, "on_each_pair's_order": {"agree": 3, "disagree": 0}, "mean_difference": 0.18, "mean_absolute_difference_as_percent_of_the_mean_size": 1.6, "mean_absolute_difference_in_changes_between_members_as_percent_of_their_mean_size": 7.7}}}, {"quantity": "the adiabatic electron affinity, in eV", "methods_and_checks": ["Single points in PySCF, in a triple-zeta basis with diffuse functions (quadruple zeta for CCSD(T)), on ωB97X-D3(BJ) structures, with a shared spin–orbit shift and, unless the value is vertical, zero-point energy. A member may never have been made. Each ion has the lowest form that any start reached. Other isomers weren't searched for, and may lie lower. The check that follows covers only the members that are marked as within it. On 36 measured adiabatic electron affinities of transition metals' compounds (mostly oxides and carbonyls, with only two halides), ωB97M-V is off by a mean of 0.20 eV (9.8%), which passes the limit of 12% that was set beforehand, as do its trends."], "members": [{"member": "CuF2", "ωB97M-V": 3.34, "PBE0-D3(BJ)": 3.2, "r²SCAN-D4": 3.32, "B2GP-PLYP-D3(BJ)": 3.9, "CCSD(T)": 3.42}, {"member": "CuF(OH)", "note": "The double hybrid lies 0.74 eV outside the other functionals' range for this value. Either side may be wrong, as where one determinant describes a species badly.", "ωB97M-V": 2.96, "PBE0-D3(BJ)": 2.77, "r²SCAN-D4": 2.66, "B2GP-PLYP-D3(BJ)": 3.7, "CCSD(T)": 3.13}, {"member": "Cu(OH)2", "note": "The double hybrid lies 0.77 eV outside the other functionals' range for this value. Either side may be wrong, as where one determinant describes a species badly.", "ωB97M-V": 2.53, "PBE0-D3(BJ)": 2.31, "r²SCAN-D4": 2.18, "B2GP-PLYP-D3(BJ)": 3.3, "CCSD(T)": 2.71}], "agreement": {"margin": 0.05, "all methods": {"on_each_member's_sign": {"agree": 3, "disagree": 0}, "on_each_pair's_order": {"agree": 3, "disagree": 0}}, "PBE0-D3(BJ) against ωB97M-V": {"on_each_member's_sign": {"agree": 3, "disagree": 0}, "on_each_pair's_order": {"agree": 3, "disagree": 0}, "mean_difference": -0.183, "mean_absolute_difference_as_percent_of_the_mean_size": 6.2, "mean_absolute_difference_in_changes_between_members_as_percent_of_their_mean_size": 9.9}, "r²SCAN-D4 against ωB97M-V": {"on_each_member's_sign": {"agree": 3, "disagree": 0}, "on_each_pair's_order": {"agree": 3, "disagree": 0}, "mean_difference": -0.223, "mean_absolute_difference_as_percent_of_the_mean_size": 7.6, "mean_absolute_difference_in_changes_between_members_as_percent_of_their_mean_size": 40.7}, "B2GP-PLYP-D3(BJ) against ωB97M-V": {"on_each_member's_sign": {"agree": 3, "disagree": 0}, "on_each_pair's_order": {"agree": 3, "disagree": 0}, "mean_difference": 0.69, "mean_absolute_difference_as_percent_of_the_mean_size": 23.4, "mean_absolute_difference_in_changes_between_members_as_percent_of_their_mean_size": 25.9}, "CCSD(T) against ωB97M-V": {"on_each_member's_sign": {"agree": 3, "disagree": 0}, "on_each_pair's_order": {"agree": 3, "disagree": 0}, "mean_difference": 0.143, "mean_absolute_difference_as_percent_of_the_mean_size": 4.9, "mean_absolute_difference_in_changes_between_members_as_percent_of_their_mean_size": 12.3}}}, {"quantity": "the peak of the total cross section for ionisation by electrons, in Å²", "methods_and_checks": ["The binary-encounter-Bethe (BEB) model, on PySCF's Hartree–Fock orbitals with its threshold moved to DFT's ionisation energy, or on G₀W₀'s levels from ωB97X-D3(BJ). Both have core potentials beyond Ne. On 1 measured peak cross section of a transition metal's compound, BEB on Hartree–Fock's levels is off by 0.30 Å² (2.0%), but that is too few to judge."], "members": [{"member": "CuF2", "BEB on Hartree–Fock's levels": 4.93, "BEB on G₀W₀'s levels": 5.67}, {"member": "CuF(OH)", "BEB on Hartree–Fock's levels": 5.61, "BEB on G₀W₀'s levels": 6.43}, {"member": "Cu(OH)2", "BEB on Hartree–Fock's levels": 6.27, "BEB on G₀W₀'s levels": 7.56}], "agreement": {"BEB on G₀W₀'s levels against BEB on Hartree–Fock's levels": {"on_each_member's_sign": {"agree": 3, "disagree": 0}, "on_each_pair's_order": {"agree": 3, "disagree": 0}, "mean_difference": 0.95, "mean_absolute_difference_as_percent_of_the_mean_size": 17.0, "mean_absolute_difference_in_changes_between_members_as_percent_of_their_mean_size": 41.0}}}, {"quantity": "the mean static electronic polarisability, in Å³", "methods_and_checks": ["ωB97M-V without its VV10 term, in PySCF, with all electrons in x2c-TZVPPall and diffuse functions. The polarisability is the electronic part alone, from the dipole in small static fields. The check that follows covers only the members that are marked as within it. On 16 measured polarisabilities (of hydrides, halides, three metallocenes and OsO4), ωB97M-V is off by a mean of 0.31 Å³ (3.6%), which passes the limit of 6% that was set beforehand, as do its trends."], "members": [{"member": "CuF2", "ωB97M-V": 3.23}, {"member": "CuF(OH)", "ωB97M-V": 5.18}, {"member": "Cu(OH)2", "ωB97M-V": 6.39}]}]}